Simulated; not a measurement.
{"formula": "LiCaHg", "space_group": "Cmcm", "property": "relaxed structure and formation energy", "method": {"name": "r²SCAN", "program": "our DFT code", "known_error": "On alloys and other crystals with few anions or none in our tests, it missed measured formation enthalpies by 0.05 eV per atom and volumes by 1.5% on average. Its competing phases and elements may have used any of our builds. Put on one zero, their energies agreed within 0.13 meV per atom in nine of ten, but about one magnetic run in fifty ended in another state."}, "notes": ["A learned potential took the relaxation's first steps, and DFT finished it. No distortion of lower symmetry was looked for, except any that an order of spins or orbitals brings, so the crystal may be unstable against one.", "The values with spin–orbit coupling rest on a further run, with no atom moved. All the others leave it out. In our tests on six compounds, our DFT code and VASP differed by 0.01 eV per atom on average in the coupling's effect on the formation energy.", "The hull is built from a list of measured and predicted phases of these elements, in the same method. Most of those were relaxed by a learned potential and then loosely by DFT, which in a few left the potential's cell as it was.", "The states at the Fermi level are averaged over about 0.1 eV.", "The formation energy is relative to bcc Li, fcc Ca and solid Hg.", "Our list of phases has no other structure of this formula, so none was compared."], "values": {"formation_energy_eV_per_atom": -0.435, "energy_above_hull_meV_per_atom": 0, "cohesive_energy_eV_per_atom": 1.81, "band_gap_eV": 0.0, "states_at_fermi_level_per_eV_per_atom": 0.56, "unenhanced_sommerfeld_coefficient_mJ_per_K2_per_mol_of_atoms": 1.31, "density_g_per_cm3": 5.56, "volume_Å3_per_atom": 24.67, "magnetic_order": "none", "formation_energy_with_spin_orbit_eV_per_atom": -0.482, "band_gap_with_spin_orbit_eV": 0.0, "states_at_fermi_level_with_spin_orbit_per_eV_per_atom": 0.52, "dimensions_of_bonding": 3, "is_polar": false, "nearest_neighbours_Å": {"Li–Hg": 2.88, "Ca–Hg": 3.21}, "neighbours": {"Li": "4 Hg at 2.88 Å, 2 Li at 2.98 Å and 6 Ca (4 at 3.49 and 2 at 3.63 Å)", "Ca": "5 Hg (2 at 3.21, 2 at 3.22 and 1 at 3.23 Å), 6 Li (4 at 3.49 and 2 at 3.63 Å) and 4 Ca at 3.89 Å", "Hg": "4 Li at 2.88 Å and 5 Ca (2 at 3.21, 2 at 3.22 and 1 at 3.23 Å)"}, "shortest_distances_of_other_pairs_Å": {"Hg–Hg": 3.6}, "lowest_mixture_of_other_formulas": [{"formula": "Li4Ca5Hg4", "space_group": "I4/m", "share_of_atoms": 0.619, "formation_energy_eV_per_atom": -0.41, "structure_is_from": "Alexandria"}, {"formula": "CaHg", "space_group": "Pm-3m", "share_of_atoms": 0.191, "formation_energy_eV_per_atom": -0.604, "structure_is_from": "the Materials Project"}, {"formula": "Li3Hg", "space_group": "I4/mmm", "share_of_atoms": 0.191, "formation_energy_eV_per_atom": -0.284, "structure_is_from": "the Materials Project"}], "energy_above_that_mixture_meV_per_atom": -11}, "structure": {"cell": {"a": 4.488, "b": 11.057, "c": 5.965}, "sites": [["Li", "4a", 0, 0, 0], ["Ca", "4c", 0, 0.2991, 0.25], ["Hg", "4c", 0, 0.5913, 0.25]], "relaxed_in": "r²SCAN", "before_relaxation": {"source": "a calculated one from the Open Quantum Materials Database", "space_group": "Cmcm", "cell": {"a": 4.463, "b": 11.123, "c": 6.01}, "sites": [["Li", "4a", 0, 0, 0], ["Ca", "4c", 0, 0.299, 0.25], ["Hg", "4c", 0, 0.5916, 0.25]]}}, "notes_on_the_results": {"notes": ["The relaxed crystal is itself among the listed phases, one from OQMD.", "No lower state came from starting with parallel or opposed spins. The relaxation ended with a net 0.09 μB in its cell of 6 atoms, which counts as only a trace, so the final run had no spin."]}, "run_times": {"relaxation_and_ground_state": ["The learned potential PET-MAD, first guess at the structure, which DFT may not use (6 atoms): 9 s on 4 vCPUs (Intel Xeon).", "Our DFT code, r²SCAN single point, 10 runs: from 4 s (6 atoms, 240 k-points, light settings) to 14 s (12 atoms, 120 k-points, spin-polarised, light settings) on 4 vCPUs (AMD EPYC), summing to 99 s.", "Our DFT code, r²SCAN single point, 2 runs (12 atoms, spin-polarised, light settings): 8 s (150 k-points) and 9 s (120 k-points) on 16 vCPUs (AMD EPYC).", "Our DFT code, r²SCAN relaxation, 2 runs (6 atoms): 8 s (672 k-points, 4 steps) and 18 s (240 k-points, spin-polarised, 5 steps) on 16 vCPUs.", "Our DFT code, r²SCAN single point with band energies (6 atoms, 320 k-points, bands at 261 k-points): 4 s on 16 vCPUs (AMD EPYC).", "Our DFT code, r²SCAN single point with density of states (6 atoms, 144 k-points, 1,152-point k-mesh for the density of states): 8 s on 4 vCPUs (AMD EPYC).", "Our DFT code, r²SCAN+SOC single point with density of states (6 atoms, 144 k-points, 1,152-point k-mesh for the density of states): 26 s on 16 vCPUs (Intel Xeon).", "Together these used 27 vCPU-minutes."]}}